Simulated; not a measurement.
{"formula": "Cu7Ag2Au2", "space_group": "P-1", "property": "orbital make-up of the electronic states", "method": {"name": "r²SCAN, with Löwdin's projections of the states", "program": "our DFT code", "known_error": "In our tests on 61 crystals, our DFT code and VASP agreed within 0.05 eV on a centre and 1 point on a share nine times in ten, but another choice of orbitals often changes a share by 10 to 60% of itself, and typically moves a centre by 0.1 eV, or by 0.3 for an early metal's d and 0.7 for a metal's p."}, "notes": ["Our DFT code projects the states on free atoms' orbitals, made orthogonal by Löwdin's method, and our own script averages over energy, so counts and shares are approximate.", "A shell's centre is the mean energy of the middle 80% of its filled states, over all its element's atoms, and its marks are the means around their 10% and 90% points. Its count includes its share of the bonds, so a formally empty shell has one too.", "Energies are from the Fermi level, and states are counted down to −12 eV. A shell may have gaps between its marks, so its centre is a mean and needn't be a level. Weight in a distant band can pull a mark far out, and the centre too.", "Densities of states are of both spins, and are converged to about 5%, except beside narrow peaks and in dips. Those at the Fermi level are averaged over about 0.1 eV, so beside a steep edge they take in its tail.", "These states are calculated without spin–orbit coupling, which would split Au 5d."], "caution": "Some of these results are doubtful; see the notes after them.", "structure": {"cell": {"a": 4.5, "b": 4.547, "c": 7.792, "alpha": 90.45, "beta": 94.51, "gamma": 102.98}, "sites": [["Cu", "1a", 0, 0, 0], ["Cu", "2i", 0.1172, 0.7761, 0.5207], ["Cu", "2i", 0.4172, 0.3064, 0.6099], ["Cu", "2i", 0.478, 0.7441, 0.0592], ["Ag", "2i", 0.0443, 0.4818, 0.8126], ["Au", "2i", 0.3606, 0.1441, 0.2748]], "relaxed_in": "r²SCAN", "starting_structure": "a calculated one from the Alexandria database"}, "values": {"filled_shells": {"Cu 3d": {"electrons_per_atom": 9.8, "centre_eV": -2.69, "lower_mark_eV": -4.3, "upper_mark_eV": -1.7}, "Ag 4d": {"electrons_per_atom": 9.9, "centre_eV": -5.02, "lower_mark_eV": -6.2, "upper_mark_eV": -2.9}, "Au 5d": {"electrons_per_atom": 9.8, "centre_eV": -4.89, "lower_mark_eV": -6.2, "upper_mark_eV": -2.3}}, "states_at_the_fermi_level_per_eV_per_atom": 0.28, "mean_states_per_eV_per_atom_in_ranges_from_the_fermi_level": {"−1.5 to 0 eV": 0.32, "−0.3 to 0 eV": 0.28, "0 to 0.3 eV": 0.29, "0 to 1.5 eV": 0.27}, "shares_at_the_fermi_level_percent": {"Cu 3d": 21, "Au 5d": 5, "Ag 4d": 3, "the rest": 71}, "states_at_the_fermi_level_per_eV_per_atom_of_its_element": {"Cu 3d": 0.093, "Ag 4d": 0.045, "Au 5d": 0.079}}, "ground_state": {"method": "r²SCAN", "program": "our DFT code", "energy_above_hull_meV_per_atom": 116, "magnetic_order": "none"}, "notes_on_the_results": {"notes": ["Within 1.5 eV of the Fermi level the density of states, per eV and atom and averaged over about 0.1 eV, is highest (0.72) at the lower end of that range. Within 1.5 eV of the Fermi level it is lowest (0.20) at the upper end of that range.", "The rest of the states lies in shells that aren't named, such as most elements' outer s, or in no orbital, as between the atoms. At the Fermi level it is so large that the named shells are a poor description. Most metals' empty p shells aren't projected on, so their neighbours' counts and shares take in part of that weight."]}, "run_times": {"this_property": ["Our DFT code, r²SCAN single point with density of states (11 atoms, 320 k-points, 2,025-point k-mesh for the density of states): 1.9 min on 16 vCPUs (Intel Xeon)."]}}